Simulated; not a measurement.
{"formula": "CdO", "space_group": "Fm-3m", "property": "Bader charges", "method": {"name": "r²SCAN, with Bader's analysis of the density", "program": "our DFT code", "known_error": "In our tests on over 100 crystals, our DFT code's and VASP's mean charges of an element differed by 0.01 e in the median, and by about 0.3 e at most, in perchlorates, where our DFT code's match a calculation with all the electrons."}, "notes": ["A Bader charge is not an oxidation state: in a salt it's usually smaller, and in an alloy it also counts how the atoms share the space.", "Our own script averages the atoms' charges, and gives any maximum of the density on a bond between two like atoms of a non-metal or metalloid to those atoms.", "The remaining notes are on the crystal's structure and ground state.", "The gap of an oxide of Zn, Cd, In or tetravalent Sn in r²SCAN is often half the real one."], "caution": "The crystal's structure or ground state is in some doubt; see the notes after the results.", "structure": {"cell": {"a": 4.706}, "sites": [["Cd", "4a", 0, 0, 0], ["O", "4b", 0.5, 0.5, 0.5]], "relaxed_in": "r²SCAN", "starting_structure": "a measured one from the Crystallography Open Database"}, "values": {"mean_charges_e": {"Cd": 1.25, "O": -1.25}, "mean_basin_volumes_Å3": {"Cd": 13.9, "O": 12.2}}, "ground_state": {"method": "r²SCAN", "program": "our DFT code", "energy_above_hull_meV_per_atom": 0, "magnetic_order": "none"}, "notes_on_the_results": {"notes": ["The remaining notes are on the crystal's structure and ground state.", "Learned potentials relaxed some other structures of this formula and put them higher, and DFT didn't calculate them, so one may still be lower."]}, "run_times": {"this_property": ["Our DFT code, r²SCAN single point with Bader charges (2 atoms, 20×20×20 k-mesh): 4 s on 4 vCPUs (AMD EPYC)."]}}